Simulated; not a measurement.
{"formula": "MgBeS2", "space_group": "I-42d", "property": "point defect", "of": {"defect": "F on S's site"}, "method": {"name": "r²SCAN supercell at one k-point, searched from several starting structures in PBEsol, corrected for its size, and set against HSE06's band edges", "program": "VASP 6.6.1, with our DFT code for the band edges and the permittivity, and pydefect 0.10.1 for the correction", "known_error": "Twenty donors' levels were 0.15 eV from measured ones on average, but the seven deeper than 0.1 eV were 0.4 off and the worst 1.4; formation energies were 0.5 eV off for Schottky and Frenkel pairs, nearly all in halides, and a like calculation of neutral oxygen vacancies was 0.8 eV off."}, "notes": ["Charges from +1 to −1 were calculated, in a supercell of 48 atoms whose images lie 9.9 Å apart. There, at one mean-value k-point, away from Γ, VASP relaxed nine defect structures with PBEsol, and then, with r²SCAN, the best at each charge that the defect held. A relaxation stops, often at its first step in the second functional, once it is predicted to gain under 4 meV more in the first or 8 meV in the second, and that gain is counted. One that runs out of steps may have up to 50 meV left. The size correction (after Kumagai and Oba) uses a static permittivity of 7.1 to 7.4 by axis.", "The remaining notes are on the crystal's structure and ground state.", "The gap in r²SCAN is typically 20 to 30% too narrow, by our tests."], "caution": "Some of these results are doubtful; see the notes after them.", "values": {"host_band_gap_eV": 4.18, "stable_charges": null, "transition_levels": [{"charges": "+1/0", "above_valence_band_eV": null, "below_conduction_band_eV": null}, {"charges": "0/-1", "above_valence_band_eV": null, "below_conduction_band_eV": null}], "formation_energy_with_fermi_level_at_valence_band_top_eV": {"+1": -1.42, "0": null, "-1": 6.17}, "formation_energy_with_fermi_level_in_mid_gap_eV": 0.67, "growth_for_these_energies": {"favours_the_defect": "most", "chemical_potentials_from_elements_at_0_K_eV": {"F": -5.3, "S": -2.44}, "in_equilibrium_with": ["the phases into which the crystal would decompose, in its place", "elemental Be", "solid BeS from the Materials Project", "solid MgS from the Materials Project", "solid MgF₂ from the Materials Project"]}, "unpaired_electrons": {"+1": 0, "0": 1, "-1": 0}}, "structure": {"cell": {"a": 5.361, "c": 10.105}, "sites": [["Mg", "4a", 0, 0, 0], ["Be", "4b", 0, 0, 0.5], ["S", "8d", 0.2986, 0.25, 0.125]], "relaxed_in": "r²SCAN", "starting_structure": "a calculated one from the Alexandria database"}, "ground_state": {"method": "r²SCAN", "program": "our DFT code", "energy_above_hull_meV_per_atom": 63, "magnetic_order": "none"}, "notes_on_the_results": {"notes": ["Aligned by the mean electrostatic potential, HSE06's valence-band top lies 0.44 eV below r²SCAN's, and its conduction-band bottom 0.08 eV above r²SCAN's, whose gap is 3.66 eV with the supercell's settings. Unless it is said below, a deep level stays put while those edges move, so its depth changes by that edge's shift.", "The charges' crossing (+1/−1) lies 3.80 eV above the valence-band top.", "At a charge of +1, it has 2 Mg at 1.91 Å, where S had 2 Be at 2.13 Å and 2 Mg at 2.44 Å (of which 2 Be are now 3.03 to 3.09 Å away), and lies 0.7 Å off the site. At a charge of −1, it has 1 Be at 1.57 Å and 2 Mg at 2.07 to 2.34 Å, where S had 2 Be at 2.13 Å and 2 Mg at 2.44 Å (of which 1 Be is now 3.10 Å away), and lies 1.1 Å off the site. At a charge of 0 the defect has the localised electron. 29% of its orbital is on one Be, with 9% on one F, 9% on one S and 9% on one Mg nearby. The Be's 3 bonds to S, of 2.04 Å, lengthen by between 0.03 and 0.07 Å. The Be moves 0.33 Å relative to those neighbours. Farther out, one F at 3.09 Å moves most, by 0.90 Å.", "These energies put the crystal 63 meV per atom above its competing phases of other formulas, so it is taken as level with them, which narrows the chemical potentials' range or fixes them.", "The following capture's numbers are only for information, and aren't settled, since the energy of one of its two charges isn't. At a charge of 0 the defect can capture a hole from the valence-band top, which frees 3.46 eV. The atoms then move, by 4.9 amu^½ Å in mass-weighted distance, and give 1.24 eV to phonons, so the emission peaks at 2.22 eV. Of that relaxation, 0.24 eV is the correction for the cell's size, mostly for the ions' polarisation beyond it. The motion and its forces are only those within the cell. By the forces that set off that motion, the phonons' mean energy is 42 meV, and so the Huang–Rhys factor is 29. That makes the band 0.54 eV wide at half its height in the cold, and 0.66 eV at 300 K. The two states' parabolas cross 0.99 eV up, which is the classical barrier to capture without light. Any error in HSE06's gap passes into these energies.", "At a charge of 0 the electron is loosely trapped. In our tests such ones came out up to 1.1 eV deeper than in HSE06, so that charge's energy and levels aren't settled.", "These numbers aren't settled, and are only for information. The charges that came out stable are +1, 0 and −1. With the Fermi level at the valence-band top, the formation energy came out at 2.04 eV at a charge of 0. A localised carrier's energy is from an orbital of the distorted cell without it, and moves with its band edge from r²SCAN to HSE06. Counted from the valence-band top, the runs put the level (+1/0) at 3.46 eV and the level (0/−1) at 4.13 eV.", "F₂ is taken as no richer than at 1000 K and 1 bar, and all else is at 0 K. With the Fermi level less than 1.42 eV above the valence-band top its energy is below zero, so it would form until it had pushed the Fermi level back. No growth is in equilibrium with so unstable a crystal. Its own atoms' chemical potentials are on average 0.06 eV higher than those that are used, and one element's may be many times that, which would shift the formation energies, but not the levels.", "Only the nearest neighbours are listed, so longer bonds may be left out. HSE06 often makes so wide a gap too narrow, by a few tenths of an eV or, in the widest, by over 2 eV, so levels may lie further from one edge or both than is given, and one just inside the true gap may be missed. The edges' error also passes into the formation energies of charged states, and of those with a shallow or localised carrier."]}, "run_times": {"this_property": ["Our DFT code, r²SCAN single point (8 atoms, 75 k-points): 3 s on 4 vCPUs (Intel Xeon 6975P-C).", "Our DFT code, HSE06 single point (8 atoms, 32 k-points): 5 s on 16 vCPUs (AMD EPYC).", "Our DFT code, r²SCAN single point with band energies (8 atoms, 147 k-points, bands at 4 k-points): 3 s on 4 vCPUs (Intel Xeon 6975P-C).", "Our DFT code, r²SCAN DFPT Γ-point phonons, permittivity and Born charges with their ground state (8 atoms, 75 k-points, further k-points of its own for the field's response): 24 s on 4 vCPUs (AMD EPYC).", "pydefect, finite-size charge corrections, 14 runs: 2 to 3 s each on 4 vCPUs (AMD EPYC), summing to 32 s.", "Its runs, timed or not, include those on the perfect crystal, and any on an element, but not those behind its hull of competing phases."]}}